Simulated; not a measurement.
{"material": "amorphous Si₆₄La₂₈Al₈ oxynitride with 31% N", "family": "silicate glasses and oxynitrides", "design": {"base": "Si", "second": "Al", "second_percent": 8, "third": "La", "third_percent": 28, "fourth": null, "fourth_percent": 0, "nitrogen": 31}, "nominal_atomic_percent": {"Al": 3.11, "La": 10.87, "N": 18.96, "O": 42.21, "Si": 24.85}, "method": "One cell of this glass, which learned potentials quenched from the melt and DFT then relaxed. One cell's values scatter about the glass's. Springs kept the hot anions from pairing. So fast a quench leaves more disorder than a real glass has, and the composition may really crystallise or unmix. VASP then calculated the cells in r²SCAN+rVV10 at one k-point, without spin. A cell counts as relaxed if no force is over 0.15 eV/Å. A learned potential proposes how the ions follow a strain or a field, and directions in which it slides are pinned. That can leave one cell's modulus a fifth too high. The moduli are Voigt's averages, an upper bound. Neighbours are counted within 1.32 times the cation's usual distance to its three nearest anions, and their means are over the cations. The mean bond length averages each kind of bond's median. The formation energy is from the elements' crystals and molecules, whose runs had their own cutoff and k-meshes, with no correction. The electrons' responses are plain r²SCAN's. The spectrum is of independent electrons on a finer mesh, with the empty bands raised by HSE06's shift. Tauc's line is fitted where α is 30,000 to 200,000 per cm, and no gap is given where it ends well below the cells' lowest transitions. The index is at 633 nm, from ε∞ in a finite field, with that spectrum's dispersion.", "check_against_measurements": {"summary": "Against measurements on dense films and bulk glasses of oxides and oxynitrides, this method's mean error, and its root-mean-square error in a change, were: density 1% low and 5% (45 cases); Young's modulus 18% low and 21% (29 cases); index 1% high and 3% (34 cases); dielectric constant κ 3% low and 37% (76 cases); Tauc gap 13% low and 23% (31 cases, and 1 with no value). Over amorphous materials of all sorts, they were 1% high and 2% for 50 bond lengths, and 1% high and 13% for 53 coordination numbers. No formation energy or thermal conductivity was compared.", "properties": {"density": {"bar": "met", "least_change_taken_as_resolved": "12%"}, "Young's modulus": {"bar": "missed, with an error in a change of 21% (23% among films), against a bar of 11% and 64% for predicting no change", "least_change_taken_as_resolved": "26%"}, "refractive index": {"bar": "missed, with an error in a change of 4.1% among films, against a bar of 3.5% and 19% for predicting no change", "least_change_taken_as_resolved": "7%"}, "dielectric constant κ": {"bar": "missed, with an error in a change of 37% (45% among films), against a bar of 15% and 90% for predicting no change", "least_change_taken_as_resolved": "45%"}, "Tauc gap": {"bar": "missed, with an error in a change of 23%, against a bar of 9% and 39% for predicting no change", "least_change_taken_as_resolved": "26%"}, "mean bond length": {"bar": "missed, with an error in a change of 2.7% among films, against a bar of 2% and 22% for predicting no change", "least_change_taken_as_resolved": "4%"}, "mean coordination number": {"bar": "missed, with an error in a change of 13% (15% among films), against a bar of 10% and 69% for predicting no change", "least_change_taken_as_resolved": "17%"}}}, "atoms_in_the_cell": {"Al": 3, "La": 11, "N": 18, "O": 42, "Si": 24}, "density_g_per_cm3": 4.165, "youngs_modulus_gpa": 98.896, "mean_coordination": 4.974, "mean_bond_length_angstrom": 2.065, "formation_energy_ev_per_atom": -2.657, "static_dielectric_constant": 13.031, "refractive_index": 1.878, "tauc_gap_ev": 5.23, "bulk_modulus_gpa": 70.1, "shear_modulus_gpa": 39.093, "electronic_dielectric_constant": 3.452, "hse06_gap_between_levels_at_gamma_ev": 4.709, "failures": [], "structure_from_the_learned_potential": {"cubic_cell_side_angstrom": 10.866, "positions_angstrom": {"Al": [[2.214, 4.771, 0.017], [7.599, 10.004, 10.076], [9.026, 8.469, 3.17]], "La": [[1.177, 7.17, 2.777], [0.522, 3.901, 7.399], [8.898, 1.092, 2.056], [6.138, 0.565, 7.548], [10.413, 10.043, 5.68], [5.277, 10.358, 1.71], [4.895, 4.451, 7.878], [5.927, 3.576, 3.448], [9.221, 6.916, 8.62], [2.918, 8.429, 6.661], [6.741, 6.351, 0.845]], "N": [[3.499, 3.531, 10.095], [1.775, 4.313, 1.803], [2.361, 9.106, 10.55], [1.977, 1.803, 3.282], [6.14, 9.971, 5.58], [10.422, 1.54, 4.868], [8.49, 5.899, 4.789], [5.044, 8.029, 10.856], [6.063, 4.215, 10.774], [6.146, 8.401, 3.172], [10.725, 10.48, 10.542], [2.48, 6.569, 10.657], [4.262, 2.735, 1.803], [6.986, 2.956, 8.387], [10.369, 7.868, 4.317], [9.41, 4.459, 8.836], [0.973, 3.701, 9.925], [3.391, 7.995, 2.159]], "O": [[1.107, 3.794, 4.958], [1.604, 10.437, 1.84], [10.58, 5.909, 6.551], [2.18, 1.094, 10.661], [7.429, 10.675, 0.772], [4.49, 7.645, 8.087], [10.074, 4.63, 0.514], [1.27, 7.687, 8.28], [8.694, 6.974, 2.287], [2.204, 1.998, 8.255], [4.335, 7.811, 4.755], [10.557, 2.5, 1.824], [2.885, 4.732, 6.621], [8.5, 0.086, 8.921], [9.17, 8.012, 6.639], [10.332, 5.029, 3.003], [4.477, 2.201, 7.008], [8.484, 2.693, 10.765], [10.293, 1.992, 9.18], [8.62, 8.606, 10.413], [5.774, 1.786, 10.513], [8.232, 2.804, 3.92], [6.549, 7.337, 5.88], [7.923, 0.965, 5.714], [2.137, 6.275, 4.61], [5.915, 4.746, 5.533], [7.649, 4.717, 2.38], [3.554, 10.658, 7.262], [6.824, 6.937, 9.25], [6.233, 9.542, 9.051], [0.032, 7.708, 10.645], [8.485, 9.991, 3.972], [9.018, 3.226, 6.504], [9.917, 9.24, 1.848], [6.622, 0.812, 3.317], [3.867, 10.768, 3.32], [1.562, 10.065, 4.436], [0.037, 10.657, 7.802], [5.13, 5.911, 2.692], [3.437, 3.953, 3.995], [2.024, 1.583, 5.899], [7.604, 5.368, 7.253]], "Si": [[4.796, 3.092, 0.253], [1.524, 7.751, 9.855], [10.121, 0.383, 9.053], [3.447, 7.883, 0.473], [10.012, 3.468, 10.116], [8.775, 5.559, 3.139], [3.098, 1.321, 7.06], [7.167, 10.822, 4.572], [2.168, 2.477, 9.799], [10.019, 9.024, 0.263], [1.098, 2.149, 4.676], [2.829, 3.15, 2.604], [9.757, 6.899, 5.557], [5.585, 8.0, 9.241], [5.9, 8.465, 4.882], [2.292, 0.073, 3.262], [7.092, 5.828, 5.744], [6.992, 2.93, 10.11], [2.473, 4.777, 5.046], [4.672, 7.412, 3.093], [1.54, 10.525, 0.225], [0.053, 4.046, 1.798], [8.943, 2.221, 5.205], [8.224, 3.913, 7.78]]}}, "structure_relaxed_by_dft": {"cubic_cell_side_angstrom": 10.854, "positions_angstrom": {"Al": [[2.215, 4.772, 0.014], [7.574, 9.965, 10.045], [9.01, 8.458, 3.174]], "La": [[1.165, 7.16, 2.737], [0.534, 3.864, 7.376], [8.891, 1.071, 2.032], [6.15, 0.58, 7.541], [10.39, 10.035, 5.678], [5.237, 10.403, 1.67], [4.901, 4.485, 7.907], [5.923, 3.563, 3.435], [9.233, 6.9, 8.609], [2.915, 8.403, 6.669], [6.732, 6.375, 0.875]], "N": [[3.489, 3.53, 10.08], [1.779, 4.295, 1.794], [2.357, 9.111, 10.53], [1.966, 1.792, 3.274], [6.143, 9.975, 5.565], [10.424, 1.541, 4.892], [8.482, 5.881, 4.781], [5.044, 8.058, 10.849], [6.056, 4.204, 10.77], [6.136, 8.386, 3.149], [10.71, 10.464, 10.533], [2.483, 6.573, 10.647], [4.26, 2.701, 1.79], [6.988, 2.959, 8.371], [10.36, 7.85, 4.312], [9.404, 4.453, 8.829], [0.969, 3.704, 9.908], [3.37, 8.011, 2.159]], "O": [[1.109, 3.803, 4.938], [1.603, 10.403, 1.849], [10.589, 5.887, 6.54], [2.182, 1.11, 10.69], [7.4, 10.653, 0.75], [4.482, 7.556, 8.094], [10.064, 4.628, 0.524], [1.212, 7.679, 8.292], [8.712, 6.961, 2.276], [2.172, 1.948, 8.269], [4.317, 7.83, 4.75], [10.56, 2.472, 1.782], [2.895, 4.735, 6.607], [8.481, 0.09, 8.921], [9.154, 7.985, 6.635], [10.321, 4.996, 3.005], [4.472, 2.207, 7.067], [8.472, 2.682, 10.766], [10.291, 1.989, 9.194], [8.611, 8.588, 10.402], [5.756, 1.771, 10.468], [8.246, 2.816, 3.888], [6.531, 7.331, 5.856], [7.912, 0.991, 5.696], [2.159, 6.266, 4.556], [5.914, 4.723, 5.517], [7.621, 4.722, 2.376], [3.551, 10.632, 7.257], [6.82, 6.906, 9.275], [6.226, 9.506, 8.995], [0.04, 7.695, 10.697], [8.474, 9.992, 3.956], [9.014, 3.246, 6.481], [9.887, 9.256, 1.86], [6.617, 0.831, 3.291], [3.871, 10.762, 3.327], [1.559, 10.072, 4.462], [0.022, 10.65, 7.792], [5.089, 5.911, 2.674], [3.447, 3.927, 3.989], [2.059, 1.621, 5.894], [7.593, 5.378, 7.248]], "Si": [[4.789, 3.082, 0.244], [1.513, 7.752, 9.862], [10.103, 0.388, 9.056], [3.448, 7.893, 0.476], [10.006, 3.472, 10.11], [8.768, 5.539, 3.138], [3.097, 1.317, 7.075], [7.156, 10.826, 4.555], [2.156, 2.478, 9.796], [9.999, 9.017, 0.279], [1.105, 2.149, 4.673], [2.83, 3.129, 2.594], [9.751, 6.871, 5.547], [5.579, 7.969, 9.232], [5.894, 8.474, 4.862], [2.29, 0.069, 3.272], [7.082, 5.824, 5.733], [6.986, 2.929, 10.092], [2.484, 4.774, 5.027], [4.65, 7.422, 3.088], [1.535, 10.521, 0.232], [0.063, 4.025, 1.797], [8.944, 2.237, 5.186], [8.222, 3.92, 7.766]]}}, "run_times": ["melt and quench on the learned potential PET-MAD-S 1.6 (with VASP's single points, to correct its pressure), 6 runs (98 to 103 atoms): 7,264 to 8,585 s each on 4 vCPUs (AMD EPYC).", "r²SCAN+rVV10 relaxation in VASP, 6 runs (98 to 103 atoms): 549 to 1,839 s each on 16 vCPUs (AMD EPYC).", "r²SCAN response to a field in VASP, 4 runs (98 to 103 atoms): 2,253 to 3,678 s each on 16 vCPUs (AMD EPYC).", "r²SCAN response to a field in VASP (again, by damped steps, as the Born charges had missed their sum rule), 2 runs (103 atoms): 2,544 to 3,532 s each on 16 vCPUs (AMD EPYC, Intel Xeon).", "r²SCAN+rVV10 force constants in VASP, 4 runs (98 to 103 atoms): 754 to 1,292 s each on 16 vCPUs (AMD EPYC).", "r²SCAN+rVV10 elastic constants in VASP, 6 runs (98 to 103 atoms): 1,453 to 2,082 s each on 16 vCPUs (AMD EPYC).", "HSE06 levels in VASP, 4 runs (98 to 103 atoms): 138 to 309 s each on 16 vCPUs (AMD EPYC).", "r²SCAN optical spectrum in VASP, 4 runs (98 to 103 atoms): 1,005 to 1,449 s each on 16 vCPUs (AMD EPYC, Intel Xeon)."]}